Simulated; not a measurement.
{"formula": "Y3NiPt2Zn3", "space_group": "P-62m", "property": "optical response and colour of a metal", "method": {"name": "r²SCAN", "program": "dft", "known_error": "In our tests on 21 metals, its reflectance near 633 nm missed the measured one by 4 percentage points in the median, but by 19 to 28 in copper, TiN and AuAl₂, and in an earlier test by 38 in VN."}, "notes": ["The spectrum is that of independent particles, without local fields or spin–orbit coupling. The free electrons' damping isn't calculated, but taken as 0.1 eV. The transitions between bands are smeared by 0.1 eV, and their lifetimes, which would smooth peaks and dips, are left out.", "A reflectance is a flat surface's at normal incidence, and the colour is that of its mirror reflection in daylight. They and ε are means over polarisations. The film is free-standing and has that mean ε, and the sunlight is AM1.5G. The sphere is far smaller than the wavelength, and a value for a range is a mean over photon energy. The dip is the lowest clear local minimum from 390 to 750 nm, and its place is only rough.", "The lowest plasmon is taken as the first energy at which ε₁ rises through zero with an ε₂ under 2, or under 5 if that zero is sharp. The strongest peak of energy loss can lie far higher. Over 8 eV ε₁ often grazes zero, so the plasmon can be many eV wide, and another zero could have counted. Its energy hasn't been tested against measurement."], "values": {"unscreened_plasma_energy_of_free_electrons_eV": 4.0, "least_unscreened_plasma_energy_over_polarisations_eV": 3.23, "polarisation_of_plasmon_and_onset": "along c", "lowest_plasmon_eV": 13.53, "interband_onset_eV": null, "reflectance_percent": {"450 nm": 53, "550 nm": 57, "633 nm": 48, "650 nm": 49}, "permittivity_at_633_nm": {"ε1": -0.15, "ε2": 14}, "dip_in_reflectance": {"wavelength_nm": 620, "reflectance_percent": 47}, "interband_ε2": {"0.5 eV": 103, "0.75 eV": 60, "1 eV": 31, "1.25 eV": 26, "1.5 eV": 22, "2 eV": 14, "3 eV": 12, "5 eV": 6.2}, "plasmonic_quality_−ε1/ε2_at_633_nm": 0.01, "colour_CIELAB": {"L*": 78, "a*": -7, "b*": 2, "C*": 7}, "sunlight_absorbed_by_an_opaque_piece_percent": 38, "daylight_through_a_10_nm_film_percent": 26, "width_of_hyperbolic_range_eV": 0.0, "absorption_of_a_small_sphere_in_water_um2_per_um3": {"400 to 700 nm": 19, "700 to 1350 nm": 5.7}, "mean_interband_ε2_from_800_to_2500_nm": 43}, "structure": {"cell": {"a": 7.157, "c": 3.826}, "sites": [["Y", "3f", 0.4032, 0, 0], ["Ni", "1a", 0, 0, 0], ["Pt", "2d", "1/3", "2/3", 0.5], ["Zn", "3g", 0.7684, 0, 0.5]], "relaxed_in": "r²SCAN", "starting_structure": "a guess, made by putting other elements into another crystal's structure, and relaxing or resizing it with learned potentials"}, "ground_state": {"method": "r²SCAN", "program": "dft", "energy_above_hull_meV_per_atom": 0, "magnetic_order": "none"}, "notes_on_the_results": {"notes": ["The free electrons' plasma energy is 4.00 eV (3.2 across c and 5.2 along c). The plasmon is given for light polarised along c, where the crystal conducts best. With the transitions between bands, the lowest plasmon lies at 13.53 eV, where that polarisation's ε₁ rises through zero and ε₂, with the free electrons' part, is 0.87.", "Up to 8 eV, the mean ε₂ of the transitions between bands has a local peak of 20 at 2.2 eV. For light polarised along c, the ε₂ of the transitions between bands is already over 1 at 0.3 eV, the lowest energy that is looked at, so no onset is given. A clear window, in which it stays under 1 just above the plasmon, is looked for only where the plasmon lies under 5 eV.", "At 633 nm, by axis, ε is 0.68 + 14i across c and −1.8 + 13i along c. Depending on the polarisation, it reflects 47% across c and 50% along c, a contrast of 3 points.", "Between 0.5 and 5 eV, a small sphere of it in water absorbs with its most prominent peak at 1.88 eV, where its cross-section for each volume is 16 μm² per μm³ and ε is −3.0 + 12i for the polarisation that absorbs most. By 5 eV that cross-section has risen further, to 83. The sphere's plasmon needs ε₁ near −3.5 and a small ε₂.", "From 1.94 eV to 2.19 eV, ε₁ is negative for one polarisation and positive for another. But to count as hyperbolic it has to be larger in size than ε₂ in both, and no such range is 0.05 eV wide. Within that stretch it comes nearest at 1.99 eV, where ε is 1.7 + 14i across c and −1.6 + 14i along c."]}, "run_times": {"this_property": ["r²SCAN single point with independent-particle optics (9 atoms, 396 k-points, 145 bands, k·p interpolation between the k-points): 81 s on 4 vCPUs (AMD EPYC)."]}}